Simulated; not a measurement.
{"formula": "SrMgPt", "space_group": "Pnma", "property": "surface energy and work function", "of": {"face": "(1 0 0)", "termination": "Sr, with Mg at 0.82 Å beneath it as cut"}, "method": {"name": "r²SCAN on a slab", "program": "dft", "known_error": "In our r²SCAN tests, work functions were 0.2 eV too low on average and up to 0.7 (37 faces of 16 crystals), and five elements' mean surface energies within 21% of measurement; compounds' are untested."}, "notes": ["The surface stress is rough: in our test on one face of a metal, it went from 0.8 to 1.9 N/m with the mesh and the thickness.", "The slab is bare and stoichiometric. A learned potential (PET-OMat) chose its cut and starting positions, from which r²SCAN relaxed it. A reconstruction may have been missed, and no other thickness was tried.", "The values leave out spin–orbit coupling."], "structure": {"cell": {"a": 7.572, "b": 4.431, "c": 8.594}, "sites": [["Sr", "4c", 0.0278, 0.25, 0.1778], ["Mg", "4c", 0.1364, 0.25, 0.5617], ["Pt", "4c", 0.2806, 0.25, 0.8829]], "relaxed_in": "r²SCAN", "starting_structure": "a calculated one from the Materials Project", "slab": {"atoms": 24, "thickness_A": 15.1, "surface_cell": {"a": 4.43, "b": 8.59, "gamma": 90.0}}}, "values": {"surface_energy_J_per_m2": 0.84, "work_function_eV": 2.51, "tensile_surface_stress_averaged_over_directions_N_per_m": 1.5, "outer_atoms_move_out_from_slab_middle_A": {"Sr": -0.11}}, "ground_state": {"method": "r²SCAN", "program": "dft", "energy_above_hull_meV_per_atom": 0, "magnetic_order": "none"}, "notes_on_the_results": {"notes": ["The cut breaks 15.8 Sr–Mg (3.39 to 3.61 Å), 10.5 Sr–Pt (3.26 Å), 5.3 Mg–Mg (3.21 Å), 5.3 Mg–Pt (2.74 Å) and 5.3 Sr–Sr (3.80 Å) bonds per nm², for the two new faces together."]}, "run_times": {"this_property": ["The learned potential PET-OMat, first guess at the structure, which DFT may not use (12 atoms): 11 s on 4 vCPUs (Intel Xeon).", "The learned potential PET-OMat, screening and relaxations of candidate slabs, 3 runs (at most 112 atoms): from 33 s (1 face) to 2.9 min (13 faces) on 16 vCPUs, summing to 4.1 min.", "r²SCAN relaxation in a fixed cell, 3 runs (24 atoms, cell with vacuum, 4 steps): from 32 s to 41 s (both of those: 45 k-points) on 16 vCPUs (AMD EPYC), summing to 1.9 min.", "r²SCAN single point, 6 runs: from 17 s (12 atoms, 819 k-points) to 72 s (24 atoms, 104 k-points, cell with vacuum) on 16 vCPUs (AMD EPYC), summing to 3.4 min.", "Together these used 2.5 vCPU-hours.", "These runs were for 3 cuts of its faces together."]}}